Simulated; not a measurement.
{"title": "Os dissolved in NiSi", "series": ["Guests in NiSi, between the sites", "Guests in NiSi, on the Ni site", "Guests in NiSi, on the Si site", "Os in silicides, between the sites", "Os in silicides, on a metal's site", "Os in silicides, on a non-metal's site"], "method": "Plane-wave PAW DFT in our DFT code, in a neutral periodic cell of the ideal crystal, of fixed size, at 0 K, with no zero-point energy or spin–orbit coupling. The learned potential PET-MAD-S 1.6 proposed starting structures, and gives none of the values. r²SCAN relaxed them with quicker settings: a 2×2×2 k-mesh, a smearing of 0.2 eV, coarser grids, larger cores for a host's late metals, and plane waves that fade out around 390 eV. r²SCAN's energies are single points at those structures, on a 6×6×6 mesh (interpolated from a coarser one) with that cutoff at 570 eV and a search for lower electronic and magnetic states, and are extrapolated from a smearing of 0.1 eV to none. PBEsol, RPBE and optB86b-vdW gave single points on the coarse mesh, with spin only where r²SCAN has moments and with those structures stretched to each one's own lattice, and take r²SCAN's correction for the mesh.", "definitions": "A solution energy is that of putting one guest atom in the crystal, and is positive where that costs energy. The guest comes from hexagonal close-packed Os. A removed host atom goes to a reservoir at either of two limits. Each is where the host meets that pure element (face-centred cubic Ni; diamond-cubic Si) or, if that comes first, where the other element's vacancies cost nothing. Each method has its own limits, which are named as in r²SCAN. These are outer bounds, which ignore antisites, the host's other compounds and any that the guest would form. A relaxation volume is by how much the defect would swell the crystal at a fixed shape (which the bulk modulus also assumes), from the cell's pressure. The strain energy is roughly what that swelling would take off the solution energy, and hasn't been taken off. A route's highest saddle includes the making of any vacancy, and so is its activation energy in equilibrium, along its easiest direction. Routes and sites that aren't listed aren't compared, and may be lower.", "known_errors": "These solution energies haven't been checked against measurements. Interstitials' barriers in compounds haven't been checked against measurements. In compounds, activation energies were on average 51% off the measured ones, and 9 of 10 were too high. That misses our mark for the values. In tests, a final mesh 1.6 times as dense moved 9 solution energies by 0.03 eV on average (0.9% of their size, and 0.06 eV at most). Cells of twice the size moved 15 solution energies by 0.05 eV on average (1.4% of their size, and 0.19 eV at most). VASP in our DFT code's place moved 9 solution energies by 0.01 eV on average (0.3% of their size, and 0.03 eV at most).", "host": {"name": "NiSi", "structure": "MnP type", "space_group": "Pnma (62)", "r²SCAN lattice constants, Å": [5.113, 3.343, 5.57], "r²SCAN bulk modulus, GPa": 182, "supercell": "96 sites, at least 11.14 Å from their images", "formation energy, eV per atom": {"r²SCAN": -0.47, "PBEsol": -0.59, "RPBE": -0.46, "optB86b-vdW": -0.49}, "r²SCAN mean Bader charges, e": {"Ni": -0.52, "Si": 0.52}, "r²SCAN chemical potentials, in eV from the pure elements'": {"Ni-rich": {"Ni": 0.0, "Si": -0.95}, "Si-rich": {"Ni": -0.95, "Si": 0.0}}}, "sites": {"on the Ni site": {"solution energy, eV": {"against pure Ni": {"r²SCAN": 0.33, "PBEsol": 0.63, "RPBE": 0.34, "optB86b-vdW": 0.47}, "Ni-rich": {"r²SCAN": 0.33, "PBEsol": 0.63, "RPBE": 0.34, "optB86b-vdW": 0.47}, "Si-rich": {"r²SCAN": -0.61, "PBEsol": -0.55, "RPBE": -0.59, "optB86b-vdW": -0.51}}, "agreement": "r²SCAN, PBEsol, RPBE and optB86b-vdW put its value against pure Ni from 0.33 to 0.63 eV, a spread of 91% of r²SCAN's value.", "in r²SCAN": {"guest's nearest atoms' distances, Å": {"Si": [2.33, 2.36, 2.36, 2.41, 2.42, 2.43], "Ni": [2.68, 2.7, 2.75, 2.76]}, "guest's Bader charge, e": -1.67, "guest's Bader volume, Å³": 19.5, "guest's moment, μB": 0.0, "relaxation volume, Å³": 6.0, "those distances in the perfect crystal, Å": {"Si": [2.26, 2.31, 2.31, 2.36, 2.39, 2.39], "Ni": [2.65, 2.65, 2.69, 2.69]}, "guest's distance from the site, Å": 0.01, "largest move of a host atom, Å": 0.07, "strain energy of the fixed cell, eV": 0.02, "atoms around the guest (x y z from it, Å)": "Si 1.72 0.01 1.57; Si 0.95 -1.70 -1.32; Si 0.95 1.72 -1.31; Si -0.88 0.01 -2.24; Si -1.64 -1.67 0.62; Si -1.63 1.69 0.61; Ni 2.60 0.01 -0.66; Ni -2.61 0.01 -0.68; Ni 0.07 -1.71 2.16; Ni 0.07 1.73 2.16; Ni -0.01 -3.33 0.00; Ni -0.01 3.37 0.00; Si -0.88 0.01 3.36"}}, "on the Si site": {"solution energy, eV": {"against pure Si": {"r²SCAN": 3.15, "PBEsol": 3.32, "RPBE": 2.96, "optB86b-vdW": 3.09}, "Ni-rich": {"r²SCAN": 2.2, "PBEsol": 2.14, "RPBE": 2.03, "optB86b-vdW": 2.11}, "Si-rich": {"r²SCAN": 3.15, "PBEsol": 3.32, "RPBE": 2.96, "optB86b-vdW": 3.09}}, "agreement": "r²SCAN, PBEsol, RPBE and optB86b-vdW put its value against pure Si from 2.96 to 3.32 eV, a spread of 11% of r²SCAN's value.", "in r²SCAN": {"guest's nearest atoms' distances, Å": {"Ni": [2.42, 2.42, 2.6, 2.6, 2.64, 2.71, 2.93], "Si": [2.5, 2.5, 2.56, 2.99, 3.01, 3.03]}, "guest's Bader charge, e": -0.54, "guest's Bader volume, Å³": 17.3, "guest's moment, μB": 0.0, "relaxation volume, Å³": 2.1, "those distances in the perfect crystal, Å": {"Ni": [2.26, 2.31, 2.31, 2.36, 2.39, 2.39], "Si": [2.65, 2.65]}, "guest's distance from the site, Å": 0.46, "largest move of a host atom, Å": 0.42, "strain energy of the fixed cell, eV": 0.0, "atoms around the guest (x y z from it, Å)": "Ni 0.84 -2.04 -0.99; Ni 0.84 2.05 -0.99; Si 1.50 -1.57 1.23; Si 1.50 1.59 1.23; Si 2.23 0.01 -1.25; Ni -1.89 -1.78 -0.15; Ni -1.88 1.79 -0.16; Ni -1.87 0.01 1.86; Ni 0.64 0.01 2.64; Ni 0.62 0.01 -2.87; Si -2.67 0.01 -1.34; Si -0.94 -1.69 -2.30; Si -0.94 1.71 -2.32; Si -0.26 -3.36 0.45; Si -0.26 3.38 0.44"}}, "added, as an interstitial": {"solution energy, eV": {"r²SCAN": 1.08, "PBEsol": 1.34, "RPBE": 1.0, "optB86b-vdW": 1.17}, "agreement": "r²SCAN, PBEsol, RPBE and optB86b-vdW put it from 1.00 to 1.34 eV, a spread of 31% of r²SCAN's value.", "in r²SCAN": {"form": "The guest is on a site of Ni, 0.03 Å from its centre. An atom of Ni (4.7 Å from the guest) lies off the sites, 2.12 Å from an atom of Si.", "guest's nearest atoms' distances, Å": {"Si": [2.32, 2.35, 2.36, 2.41, 2.44, 2.45], "Ni": [2.61, 2.67, 2.75, 2.76]}, "guest's Bader charge, e": -1.64, "guest's Bader volume, Å³": 19.4, "guest's moment, μB": 0.0, "relaxation volume, Å³": 19.2, "atoms around the guest (x y z from it, Å)": "Si -1.71 -0.01 -1.57; Si -0.94 1.70 1.32; Si -0.94 -1.72 1.31; Si 0.90 -0.01 2.24; Si 1.64 1.70 -0.63; Si 1.63 -1.72 -0.62; Ni 2.55 -0.01 0.56; Ni -2.58 -0.01 0.68; Ni -0.06 1.72 -2.15; Ni -0.06 -1.74 -2.15; Ni 0.02 3.35 0.01; Ni 0.02 -3.38 0.01; Si 0.87 -0.01 -3.32", "strain energy of the fixed cell, eV": 0.18}}}, "compared": {"Ni-rich": {"lowest of these sites": {"r²SCAN": "Ni site", "PBEsol": "Ni site", "RPBE": "Ni site", "optB86b-vdW": "Ni site"}, "each route's highest saddle over the guest on its lowest site, eV": {"as an interstitial": {"r²SCAN": 4.06, "PBEsol": 3.88, "RPBE": 3.63, "optB86b-vdW": 3.76}, "by Ni vacancies": {"r²SCAN": 5.09, "PBEsol": 5.02, "RPBE": 4.72, "optB86b-vdW": 4.88}}, "lowest of these routes": {"r²SCAN": "as an interstitial", "PBEsol": "as an interstitial", "RPBE": "as an interstitial", "optB86b-vdW": "as an interstitial"}}, "Si-rich": {"lowest of these sites": {"r²SCAN": "Ni site", "PBEsol": "Ni site", "RPBE": "Ni site", "optB86b-vdW": "Ni site"}, "each route's highest saddle over the guest on its lowest site, eV": {"as an interstitial": {"r²SCAN": 5.01, "PBEsol": 5.06, "RPBE": 4.56, "optB86b-vdW": 4.75}, "by Ni vacancies": {"r²SCAN": 4.14, "PBEsol": 3.84, "RPBE": 3.79, "optB86b-vdW": 3.9}}, "lowest of these routes": {"r²SCAN": "by Ni vacancies", "PBEsol": "by Ni vacancies", "RPBE": "by Ni vacancies", "optB86b-vdW": "by Ni vacancies"}}}, "run_times": ["r²SCAN relaxation of the perfect supercell, in our DFT code (96 atoms): 26 s on 16 vCPUs (AMD EPYC).", "r²SCAN single points at the full cutoff, on the fine mesh with a search for lower electronic states, and on the coarse mesh, in our DFT code (96 atoms): 1,347 s on 16 vCPUs (AMD EPYC).", "single points in PBEsol, RPBE, optB86b-vdW, in our DFT code (96 atoms): 174 s on 8 vCPUs (Intel Xeon).", "relaxations of a reference crystal or molecule in each functional, in our DFT code, 8 runs (1 to 8 atoms): 11 to 144 s each on 8 vCPUs (AMD EPYC).", "a search for single sites' forms with the learned potential PET-MAD-S 1.6, which only proposes structures, 2 runs (96 atoms): 63 to 118 s each on 4 vCPUs (AMD EPYC, Intel Xeon).", "r²SCAN relaxations of one site, in our DFT code, 2 runs (96 atoms): 77 to 121 s each on 8 vCPUs (AMD EPYC 9755).", "r²SCAN single points at the full cutoff, on the fine mesh with a search for lower electronic states, and on the coarse mesh, in our DFT code, 11 runs (96 to 97 atoms): 38 to 55 s each on one H100.", "single points in PBEsol, RPBE, optB86b-vdW, in our DFT code, 3 runs (96 to 97 atoms): 10 to 37 s each on one H100.", "a search for forms and paths with the learned potential PET-MAD-S 1.6, which only proposes structures, 2 runs (97 atoms): 2,085 to 2,607 s each on 8 vCPUs (AMD EPYC).", "a stretch of the search for the lowest path, which is many r²SCAN relaxations and elastic bands, in our DFT code (97 atoms): 401 s on one H100."]}